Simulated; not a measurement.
{"formula": "Ba2CaPuO6", "space_group": "C2/m", "property": "relaxed structure and formation energy", "method": {"name": "r²SCAN", "program": "dft", "known_error": "On compounds of Pa to Cm in our tests, with or without rVV10, it missed over 50 measured formation enthalpies by 0.07 to 0.08 eV per atom and 147 volumes by 2.2% on average."}, "notes": ["A learned potential took the relaxation's first steps, and DFT finished it. No distortion of lower symmetry was looked for, except any that an order of spins or orbitals brings, so the crystal may be unstable against one.", "The values with spin–orbit coupling rest on a further run, with no atom moved and the spins started along c. All the others leave it out. With Pa to Cm we haven't tested the coupling's effect on the formation energy against measurement, and it can differ much between functionals and between programs.", "The hull is built from a list of measured and predicted phases of these elements, in the same method. Most of those were relaxed by a learned potential and then loosely by DFT, which in a few left the potential's cell as it was.", "In our tests the cohesive energies of Th to Cm missed by up to 1 eV per atom.", "The density takes Pu's mass number as 244.", "A label such as O1 counts that element's sites, in the structure's order.", "The formation energy is relative to bcc Ba, fcc Ca, distorted δ-Pu (not its usual form, antiferromagnetic in r²SCAN, unlike the real metal) and O₂ molecules.", "A partly filled 5f shell has several states in r²SCAN, and a calculation can end in one that is up to 0.1 eV per atom above the lowest, with another gap and another ranking of the magnetic orders. An order of the 5f electrons can distort a crystal far more here than it really does: in our tests it strained a cubic one by 3.5%.", "The moments on plutonium are the spins alone, without the orbital moment, which opposes the spin and is usually as large or larger. The real moments on plutonium, and their order, may be quite different, or they may vanish.", "Plutonium has no stable isotope, so this crystal is radioactive.", "Its gap is called direct or indirect in the zone of the magnetic cell, which is twice as large as the crystal's primitive cell and folds its bands. r²SCAN puts the filled 5f levels of plutonium too high and the empty ones too low, so the real gap may be much wider than r²SCAN's, as it was by 1.5 to 2 eV in our tests of three dioxides.", "r²SCAN can choose the wrong magnetic order, or give one to a crystal that really has none."], "caution": "Some of these results are doubtful; see the notes after them.", "values": {"formation_energy_eV_per_atom": -3.122, "energy_above_hull_meV_per_atom": 0, "cohesive_energy_eV_per_atom": 5.77, "band_gap_eV": 0.85, "gap_is_direct": false, "least_direct_gap_eV": 0.89, "density_g_per_cm3": 6.76, "volume_Å3_per_atom": 16.09, "magnetic_order": "antiferromagnetic", "kind_of_order_is_decided_in_this_method": false, "net_moment_μB_per_formula_unit": 0.0, "formation_energy_with_spin_orbit_eV_per_atom": -3.18, "band_gap_with_spin_orbit_eV": 1.41, "dimensions_of_bonding": 3, "is_polar": false, "nearest_neighbours_Å": {"Pu–O": 2.06, "Ca–O": 2.31, "Ba–O": 2.7}, "neighbours": {"Ba": "11 O at 2.70 to 3.32 Å [1 more O at 3.48 Å]", "Ca": "6 O (4 at 2.31 and 2 at 2.32 Å) [CaO₆ octahedron]", "Pu": "6 O (2 at 2.06 and 4 at 2.07 Å) [PuO₆ octahedron]", "O1": "1 Pu at 2.06 Å, 1 Ca at 2.32 Å and 3 Ba (1 at 2.70 and 2 at 3.07 Å)", "O2": "1 Pu at 2.07 Å, 1 Ca at 2.31 Å and 4 Ba (2 at 2.80 to 2.81 and 2 at 3.31 to 3.32 Å)"}, "shortest_distances_of_other_pairs_Å": {"Ba–Ca": 3.71, "Ba–Pu": 3.72}, "lowest_mixture_of_other_formulas": [{"formula": "Ba2PuO5", "space_group": "C2/c", "share_of_atoms": 0.8, "formation_energy_eV_per_atom": -3.04, "structure_is_from": "Alexandria"}, {"formula": "CaO", "space_group": "Fm-3m", "share_of_atoms": 0.2, "formation_energy_eV_per_atom": -3.219, "structure_is_from": "the Materials Project"}], "energy_above_that_mixture_meV_per_atom": -46}, "measured": ["Measured on Ba2CaPuO6 (phase not stated): formation enthalpy -3067.5 kJ/mol (single crystal, 298.15 K).", "Measured on Ba2CaPuO6 (phase not stated): formation enthalpy -3.1793 eV/atom (single crystal, 298.15 K).", "Measured on Ba2CaPuO6 (phase not stated): formation enthalpy -3067.5 kJ/mol, or -3.1793 eV/atom (single crystal, 298.15 K)."], "structure": {"cell": {"a": 10.582, "b": 6.065, "c": 6.167, "beta": 125.63}, "sites": [["Ba", "4i", 0.2508, 0, 0.7454], ["Ca", "2a", 0, 0, 0], ["Pu", "2d", 0, 0.5, 0.5], ["O", "4i", 0.2653, 0, 0.1966], ["O", "8j", 0.0388, 0.263, 0.3045]], "relaxed_in": "r²SCAN", "before_relaxation": {"source": "a calculated one from the Alexandria database", "space_group": "I4/m", "cell": {"a": 6.127, "c": 8.81}, "sites": [["Ba", "4d", 0, 0.5, 0.25], ["Ca", "2a", 0, 0, 0], ["Pu", "2b", 0, 0, 0.5], ["O", "4e", 0, 0, 0.264], ["O", "8h", 0.2158, 0.315, 0]]}}, "notes_on_the_results": {"notes": ["The crystal's relaxation began in space group I4/m with 10 atoms in the primitive cell, and didn't keep that symmetry.", "Through its 11 O, Ba shares faces with 4 Ba, 3 Ca and 3 Pu, edges with 2 Ba, 1 Ca and 1 Pu, and corners with 10 Ba. Through its 6 O, Ca shares faces with 6 Ba, edges with 2 Ba, and corners with 6 Pu. Through its 6 O, Pu shares faces with 6 Ba, edges with 2 Ba, and corners with 6 Ca.", "Another structure of this formula, one built by analogy with a form of Ba₂CaUO₆, in space group P2_1/c, lies 1 meV per atom above the crystal, which counts as a tie, and has nearly the same volume.", "The magnetic order is undecided, since the lowest states are too close to rank with confidence.", "The gap depends on the order: in r²SCAN and on the same k-points, another state, with a net moment of 2.0 μB per formula unit, has a gap that is 0.07 eV narrower.", "Spin–orbit coupling takes its largest spin moment from 2.04 to 0.03 μB."]}, "run_times": {"relaxation_and_ground_state": ["The learned potential PET-OMat, first guess at the structure, which DFT may not use (10 atoms): 9 s on 4 vCPUs (AMD EPYC).", "r²SCAN single point, 8 runs: from 10 s (10 atoms, 5×5×5 k-mesh, light settings) to 97 s (20 atoms, 64 k-points, spin-polarised, light settings) on 4 vCPUs (Intel Xeon), summing to 4.5 min.", "r²SCAN single point, 9 runs (spin-polarised): from 16 s to 4.2 min (both of those: 20 atoms, 64 k-points, light settings) on 16 vCPUs, summing to 12 min.", "r²SCAN relaxation, 6 runs (spin-polarised): from 38 s (10 atoms, 6×6×6 k-mesh, 6 steps) to 22 min (20 atoms, 75 k-points, 18 steps) on 16 vCPUs (Intel Xeon), summing to 34 min.", "r²SCAN single point with band energies, 3 runs (20 atoms, spin-polarised): from 58 s (32 k-points, bands at 13 k-points) to 4.2 min (108 k-points, bands at 228 k-points) on 16 vCPUs (Intel Xeon), summing to 7.5 min.", "r²SCAN+SOC single point with band energies, 5 runs (20 atoms, 32 k-points): from 5.3 min (bands at 13 k-points) to 31 min (with a search for the band edges over many further k-points) on 16 vCPUs, summing to 90 min.", "Together these used 39 vCPU-hours."]}}